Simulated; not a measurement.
{"subject": "Segregation of P in place of Ni to the (110) twin boundary of NiSi (MnP type)", "series": ["Guests in place of Ni at the (110) twin boundary of NiSi (MnP type), in which the guest changes", "P in place of Ni at the grain boundaries of NiSi (MnP type), in which the boundary changes"], "method": "Plane-wave PAW r²SCAN, at a cutoff of 480 eV, with no spin–orbit coupling, zero-point energy or entropy. The periodic cell has 144 sites and one guest for every 0.68 nm² of the boundary, 8.3 Å from its images. Its size is fixed, and its second boundary, whose atoms are held, is 12.5 Å away. The learned potential PET-MAD proposed forms at the boundary from 42 starts. r²SCAN relaxed 5 of those forms, mostly the likeliest to be lowest. The perfect crystal, in a cell of 96 sites, was searched likewise. Throughout, the perfect crystal included, the guest replaces one Ni atom. It may prefer another sort of site, which isn't compared here. A guest beside a vacancy wasn't tried, and a large one may lie lower there. Relaxations ran to 0.015 eV/Å, looser than the program's default, on 6 k-points with a Gaussian smearing of 0.25 eV. Each energy is a single point on 36 k-points, at a smearing of 0.15 eV, with a search for lower electronic states, extrapolated to no smearing. In those the program solves a few k-points and interpolates to the rest, which isn't its default, and the search's trials take a coarser mesh. The other cells' meshes are about as dense. The other methods are such single points on r²SCAN's lowest structures, scaled to their own volume of NiSi: PBEsol (360 eV, lengths × 0.9978) and RPBE (360 eV, lengths × 1.0162). Neighbours are an element's atoms up to 1.25 times as far as its nearest. A segregation energy is a form's energy less that of the guest's lowest form in the perfect crystal, so a negative one means that the boundary binds it. Whether the guest would dissolve or precipitate isn't tested.", "known_errors": "In our tests on 6 cases in conducting compounds, twice the area moved the lowest segregation energy by 0.03 eV on average (3% of the mean size, and at most 0.05 eV), and the change in the work of separation by 0.02 eV on average (2% of the mean size, and at most 0.03 eV). Harder searches on other potentials found a form over 0.05 eV lower, in the bulk or at the boundary, in 1 of 20 random cases, and on the faces in 1 of 20. The wider cells were of NiAl, RuAl and TiN, the searches were in those, ZrN and TaN, and neither had a silicide or an antisite.", "lab_check": "Too few measurements could be compared to pass or fail our segregation energies in conducting compounds. Against the only one, a loosely measured free energy in NiAl, r²SCAN bound the guest too strongly, by 438% of the measured size.", "clean_boundary": {"method": "r²SCAN", "crystal": "MnP type", "disorientation_deg": 66.63, "energy_J_m2": 0.647, "excess_volume_A": -0.05, "work_of_separation_J_m2": 3.24, "roomiest_hole_radius_A": 1.94, "roomiest_hole_radius_in_the_bulk_A": 1.93, "repeat_in_coincidence_cells": 1, "found_by": "A search of 999 trials on interatomic potentials, ranked by the learned PET-MAD, varied the grains' slide, the boundary's number of atoms and its repeat, at the crystal's composition. r²SCAN relaxed the lowest candidates, and this is the lowest of those that ended soundly, or the simplest that ties with it."}, "in_the_perfect_crystal": [{"form": "in place of Ni", "r²SCAN": {"site_without_the_guest": {"neighbours": "6 Si at a mean 2.34 Å and 4 Ni at a mean 2.67 Å", "Voronoi_volume_A3": 11.5}, "guest_off_that_site_A": 0.41, "guest_to_neighbours_A": {"Si": [2.26, 2.26, 2.39, 2.42, 2.64, 2.64], "Ni": [2.44, 2.5]}, "guest_Voronoi_volume_A3": 12.6, "largest_move_of_the_host_A": 0.38, "guest_Bader_charge_e": -1.4}}], "at_the_boundary": [{"form": "in place of Ni, 2.9 Å from the plane", "such_places_per_nm2": 5.88, "r²SCAN": {"site_without_the_guest": {"neighbours": "6 Si at a mean 2.34 Å and 5 Ni at a mean 2.79 Å", "Voronoi_volume_A3": 11.5}, "guest_off_that_site_A": 0.46, "guest_to_neighbours_A": {"Si": [2.26, 2.28, 2.37, 2.44, 2.52, 2.64], "Ni": [2.29, 2.62]}, "guest_Voronoi_volume_A3": 12.5, "largest_move_of_the_host_A": 0.47, "guest_Bader_charge_e": -1.38, "segregation_energy_eV": -0.61}}, {"form": "in place of Ni, 2.7 Å from the plane", "such_places_per_nm2": 5.88, "r²SCAN": {"site_without_the_guest": {"neighbours": "6 Si at a mean 2.34 Å and 5 Ni at a mean 2.81 Å", "Voronoi_volume_A3": 11.6}, "guest_off_that_site_A": 0.4, "guest_to_neighbours_A": {"Si": [2.25, 2.26, 2.36, 2.47, 2.62, 2.77], "Ni": [2.4, 2.45]}, "guest_Voronoi_volume_A3": 12.7, "largest_move_of_the_host_A": 0.41, "guest_Bader_charge_e": -1.41, "segregation_energy_eV": -0.35}}, {"form": "in place of Ni, 1.3 Å from the plane", "such_places_per_nm2": 5.88, "r²SCAN": {"site_without_the_guest": {"neighbours": "6 Si at a mean 2.38 Å and 5 Ni at a mean 2.66 Å", "Voronoi_volume_A3": 11.4}, "guest_off_that_site_A": 0.42, "guest_to_neighbours_A": {"Si": [2.27, 2.28, 2.38, 2.39, 2.66], "Ni": [2.43, 2.44, 2.87]}, "guest_Voronoi_volume_A3": 12.7, "largest_move_of_the_host_A": 0.45, "guest_Bader_charge_e": -1.33, "segregation_energy_eV": -0.22}}, {"form": "in place of Ni, 1.6 Å from the plane (the roomiest site)", "such_places_per_nm2": 5.88, "r²SCAN": {"site_without_the_guest": {"neighbours": "6 Si at a mean 2.39 Å and 5 Ni at a mean 2.69 Å", "Voronoi_volume_A3": 11.8}, "guest_off_that_site_A": 0.61, "guest_to_neighbours_A": {"Si": [2.23, 2.39, 2.48, 2.5, 2.71], "Ni": [2.45, 2.47, 2.94, 3.02, 3.04]}, "guest_Voronoi_volume_A3": 13.4, "largest_move_of_the_host_A": 0.44, "guest_Bader_charge_e": -1.06, "segregation_energy_eV": -0.1}}, {"form": "in place of Ni, on the plane (the tightest site)", "such_places_per_nm2": 5.88, "r²SCAN": {"site_without_the_guest": {"neighbours": "6 Si at a mean 2.32 Å and 5 Ni at a mean 2.78 Å", "Voronoi_volume_A3": 11.2}, "guest_off_that_site_A": 0.61, "guest_to_neighbours_A": {"Si": [2.27, 2.32, 2.4, 2.51, 2.6], "Ni": [2.28, 2.33]}, "guest_Voronoi_volume_A3": 12.5, "largest_move_of_the_host_A": 0.51, "guest_Bader_charge_e": -1.23, "segregation_energy_eV": -0.05}}], "lowest_form": {"segregation_energy_eV": {"r²SCAN": -0.61, "PBEsol": -0.57, "RPBE": -0.5}, "agreement": "The methods agree on the sign. In r²SCAN, PBEsol and RPBE the boundary binds the guest. They span 0.11 eV, or 18% of the largest."}, "cohesion": {"method": "The cell is parted at a cut whose work is within 3% of the least that was found for the clean boundary, by 13 Å of vacuum, with a dipole correction, and relaxed. The change in the work of separation is the guest's energy on the faces less that in its lowest form at the boundary (Rice and Wang's measure), so a positive one strengthens it and a negative one embrittles it. This is ideal brittle parting, with no plasticity, and it matters only as far as the guest gathers there. r²SCAN relaxed 4 of the potential's forms on the faces.", "lab_check": "Too few measurements could be compared to pass or fail our changes to cohesion in conducting compounds. r²SCAN had the right sign for 0 of 2 guests that mechanical tests find to strengthen NiAl's boundaries, or for 2 of 2 with the guest left where the cut finds it. No other compound was checked.", "doubts": ["Some of these results are doubtful; see the notes after them."], "with_the_guest_in_its_lowest_form_on_or_just_under_either_face": {"form": "0.8 Å beyond the outermost plane of a face that ends in Ni and Si, with one Ni site left empty 1.5 Å away", "r²SCAN": {"site_without_the_guest": {"neighbours": "4 Si at a mean 2.18 Å and 3 Ni at a mean 2.67 Å"}, "guest_off_that_site_A": 1.52, "guest_to_neighbours_A": {"Si": [2.23, 2.33, 2.33]}, "largest_move_of_the_host_A": 0.7, "guest_Bader_charge_e": -1.32, "change_in_work_function_eV": 0.04, "segregation_energy_eV": -3.57}, "change_in_work_of_separation_eV_per_guest": {"r²SCAN": -2.97, "PBEsol": -2.68, "RPBE": -2.65}, "at_this_coverage": {"r²SCAN": {"J_m2": -0.7, "percent_of_the_clean_work": -21.6}}, "agreement": "The methods agree on the sign. In r²SCAN, PBEsol and RPBE it lowers the work of separation of the boundary. They span 0.32 eV, or 11% of the largest."}, "with_the_guest_left_where_that_cut_finds_it": "That cut misses the guest, which stays 1.5 Å under a face.", "notes_on_the_results": {"doubts": ["So its faces are metastable, and the value of a guest that disturbs them is unsure by up to about 0.3 eV."]}}, "structure": {"about": "The lowest form at the boundary, relaxed in r²SCAN, in Å, from the guest outwards. The boundary is normal to z.", "cell": [[5.569, 6.108, 0.0], [-5.569, 6.108, 0.0], [0.0, 0.0, 25.082]], "atoms": "P 0.00 0.00 0.00; Si -0.92 1.87 -0.89; Si -0.99 -0.17 2.05; Ni -0.19 -1.92 -1.22; Si -2.19 -0.81 -0.41; Si 1.91 1.22 0.90; Si 1.10 -0.23 -2.26; Ni -0.21 2.03 1.64; Si 1.06 -2.30 0.76; Ni 2.67 1.15 -1.33; Ni 2.62 -0.88 1.71; Ni 0.44 -1.69 2.94; Ni 0.45 1.98 -2.75; Si 1.11 0.57 3.26; Ni -3.09 1.11 -1.30; Ni -3.13 -0.88 1.64; Ni -2.36 -1.03 -2.68; Si 1.96 -2.71 -1.74; Si 3.77 -0.63 -0.32; Ni -2.38 -3.01 0.26; Si -1.77 1.23 -3.20; Si 0.94 3.78 0.70; Si -1.69 -2.55 2.51; Ni -2.33 3.21 0.18; Si -3.59 1.43 0.99; Ni -2.36 1.37 2.93; Ni -0.22 -0.16 -4.13; Si 1.97 3.34 -1.75; Ni -0.24 4.06 -1.28; Ni 3.25 -1.02 -2.62; Ni -0.20 -4.04 1.59; Si -0.80 -2.41 -3.56; Si -0.75 -4.24 -0.75; Ni 3.25 1.37 2.89; Si -1.64 3.56 2.55; Ni -0.25 2.27 4.27; Ni 0.48 -4.11 -2.71; Si 1.99 -0.90 -4.57; Ni 2.57 -0.94 4.28; Si -4.58 -0.32 -2.22; Si 4.73 -0.11 1.97; Ni -5.14 0.05 0.03; Si -0.81 -1.59 4.87; Si 3.88 1.27 -3.22; Si -0.82 3.69 -3.58; Si 1.91 2.95 3.90; Ni -2.96 -0.96 4.25; Ni 0.45 4.43 2.98; Si 1.08 1.53 -5.01; Si 1.91 -3.13 3.90; Si -1.75 0.81 5.17; Si -4.48 0.54 3.37; Ni 0.48 0.14 5.64; Ni 2.57 2.97 -4.08; Ni 2.56 -3.14 -4.06; Ni -0.25 -3.84 4.25; Si -3.62 -0.89 -4.57; Ni 0.47 -2.32 -5.48; Ni -2.32 0.80 -5.45; Ni 3.26 0.81 -5.45; Si -0.79 -0.61 -6.38; Si 3.81 0.82 5.15; Ni 0.46 3.78 -5.48; Si -0.83 4.53 4.87; Si 1.03 2.37 6.20; Ni 5.34 -0.17 -4.15; Si 1.07 -4.57 -5.01; Ni -2.32 -3.01 5.79; Si -1.73 3.02 -6.01; Si -1.72 -3.08 -6.01; Si 1.97 -1.26 6.57; Ni -2.33 3.11 5.80; Ni -0.23 1.61 -6.91; Si 1.03 -3.74 6.20; Ni -0.22 -2.02 7.09; Ni 2.57 -1.36 -6.78; Ni -2.99 -1.36 -6.78; Si -3.58 -1.27 6.57; Si -0.80 0.24 7.57; Ni -5.10 0.13 5.67; Ni 2.57 0.96 7.11; Si 2.01 0.92 -7.41; Ni -2.99 0.96 7.12; Si 4.78 -0.61 -6.38; Ni -0.21 4.09 7.09; Ni -0.23 -4.50 -6.92; Si -3.56 0.92 -7.41; Si 1.07 -2.80 -7.71; Ni 0.51 -0.54 -8.30; Si 1.07 3.30 -7.71; Si -1.73 2.67 8.02; Ni 0.47 1.95 8.45; Si -1.74 -3.43 8.01; Ni -2.32 -1.17 8.51; Si -1.64 -1.26 -8.67; Si 4.76 0.25 7.58; Ni -2.33 2.67 -8.33; Ni 3.25 -1.17 8.50; Si 1.05 -1.88 8.99; Ni -2.33 -3.44 -8.33; Si -0.84 1.15 -9.23; Ni 0.47 -4.16 8.46; Si 3.93 -1.26 -8.67; Si 1.99 0.56 9.38; Ni -5.06 -0.54 -8.30; Ni -0.21 -0.16 9.87; Ni 2.60 0.31 -9.64; Si 1.05 4.22 9.00; Ni -0.19 -2.74 -9.63; Si -3.58 0.56 9.38; Ni -2.97 0.31 -9.64; Ni -0.19 3.37 -9.63; Si 1.95 -1.91 -10.05; Si -0.84 -4.96 -9.23; Si -0.80 2.11 10.36; Ni 2.57 2.83 9.93; Ni 2.57 -3.28 9.92; Si 1.15 1.79 -10.61; Si -3.62 -1.91 -10.05; Ni 0.45 -0.39 -10.94; Si -1.72 -1.57 10.80; Si -0.80 -4.00 10.36; Ni 5.36 -0.16 9.87; Ni -2.27 2.51 -10.97; Ni 0.47 -2.29 11.25; Si 1.15 -4.32 -10.61; Ni -2.31 0.69 11.29; Si 3.85 -1.57 10.80; Si -1.71 0.25 -11.57; Ni 3.26 0.69 11.29; Ni -2.27 -3.60 -10.97; Si 1.06 -0.06 11.82; Ni 0.47 3.82 11.26; Ni -5.12 -0.39 -10.94; Si -0.77 -2.14 -11.87; Si 3.86 0.25 -11.57; Si -0.77 3.97 -11.87; Si 2.01 2.41 12.18; Ni -0.20 1.67 -12.50; Si -4.51 -0.06 11.82; Ni 2.56 -1.47 -12.36; Ni -3.00 -1.46 -12.36; Si 2.01 -3.70 12.18; Ni -0.20 -4.43 -12.49"}, "run_times": ["relaxations with the learned potential PET-MAD, which propose the guest's sites, 3 runs (96 to 144 atoms): 69 to 317 s each on 16 vCPUs (AMD EPYC, Intel Xeon).", "r²SCAN relaxation, 19 runs (96 to 144 atoms): 98 to 3,525 s each on 8 vCPUs (AMD EPYC, Intel Xeon).", "r²SCAN single point, with a search for lower electronic states, in the DFT code, 2 runs (96 atoms): 336 to 434 s each on 8 vCPUs (AMD EPYC).", "PBEsol stresses of the perfect crystal, for its lattice, in the DFT code (8 atoms): 54 s on 16 vCPUs (AMD EPYC).", "PBEsol single point, with a search for lower electronic states, in the DFT code, 2 runs (96 atoms): 165 to 222 s each on 8 vCPUs (AMD EPYC).", "RPBE stresses of the perfect crystal, for its lattice, in the DFT code (8 atoms): 49 s on 16 vCPUs (AMD EPYC).", "RPBE single point, with a search for lower electronic states, in the DFT code, 2 runs (96 atoms): 156 to 242 s each on 8 vCPUs (AMD EPYC).", "r²SCAN single point, with a search for lower electronic states, in the DFT code, 8 runs (144 atoms): 33 to 63 s each on one H200.", "PBEsol single point, with a search for lower electronic states, in the DFT code, 4 runs (144 atoms): 21 to 27 s each on one H200.", "PBEsol single point, with a search for lower electronic states, in the DFT code (144 atoms): 23 s on one H100.", "RPBE single point, with a search for lower electronic states, in the DFT code, 2 runs (144 atoms): 21 to 23 s each on one H100.", "r²SCAN single point, with a search for lower electronic states, in the DFT code (144 atoms): 649 s on 16 vCPUs (AMD EPYC).", "RPBE single point, with a search for lower electronic states, in the DFT code, 3 runs (144 atoms): 23 to 33 s each on one H200."]}